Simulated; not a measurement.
{"stack_from_the_bottom_up": "Ti(0001) | Ru(0001), with about 50% of the two first planes' atoms exchanged", "subject": "The electrical resistance and the adhesion of a join of two conductors whose first planes are mixed, as at the floor of a via in a chip's wiring.", "series": ["Joins of Ti(0001) and Ru(0001) (what changes is the share of the two first planes' atoms that have changed places)"], "method": {"structure": "Plane-wave PAW r²SCAN in our DFT code, at 0 K, with a smooth cutoff centred on 450 eV and no spin–orbit coupling. The slab has 145 atoms and 99 Å², with vacuum beyond it and a dipole correction. Its crystals share one plane lattice, at which each bulk was relaxed along the normal. Each lead's outer planes keep that bulk's spacing, and the upper ones move as one block. The rest was relaxed with 8 k-points in the plane and 0.2 eV of Gaussian smearing, with spin. The candidate forms were ranked without spin, and only the lowest few were tried with it.", "search": "The learned potentials PET-MAD-XS and PET-MAD proposed forms, in 360 relaxations and short anneals. Those varied each crystal's translation and twin, and the number of each lead's atoms at its face (by whole formula units), which come from or go to its bulk. 2 of 2 independent searches ended within 0.01 J/m² of PET-MAD's lowest. r²SCAN relaxed 4 forms, and in the lowest 7 pairs of atoms were exchanged at random between the two first planes, of 13 and 16 atoms. That was done three times, and the lowest after relaxation is given. The mixing is imposed, and needn't be stable. The faces, their orientation and the repeat were chosen.", "resistance": "Landauer transmission at zero bias between two semi-infinite perfect crystals, from plane-wave PAW DFT in our DFT code, in r²SCAN, PBEsol and LAK (the meta-GGA of Lebeda, Aschebrock and Kümmel), all on one structure. The junction's potential comes from a slab of 306 atoms, with about 15 Å or more of each crystal, k-points that span 38 Å or more, a Gaussian smearing of 0.1 eV and no search for lower electronic states. Each crystal's potential comes from a bulk run of its own. The plane waves fade out smoothly around 450 eV in r²SCAN, 360 eV in PBEsol and 570 eV in LAK. The conductance per area, G, is averaged over the electrons' energies at 300 K, with the atoms at rest, and is summed over 52 inequivalent k-points in r²SCAN, on a fixed mesh of 10×10. With G₁ and G₂ the perfect crystals' ballistic conductances, the specific resistance is 1/G − (1/G₁ + 1/G₂)/2, a formula that takes the arriving electrons' directions to be randomised. 1 fΩ m² is 10⁻¹⁵ Ω m².", "adhesion": "The work of adhesion parts two materials. A bare lead is left with a perfect, pure face, for which any atoms come from or go to its bulk. So it includes the energy of unmixing. Each half keeps the stack's plane lattice, and was shaken and relaxed by r²SCAN, with no search for reconstructions. The energies are single points with 16 k-points and 0.15 eV of smearing, extrapolated to none, each with a search for lower electronic states, which tries other magnetic orders in r²SCAN only. PBEsol and RPBE use r²SCAN's structures, scaled evenly to their own mean volume of the two leads."}, "checks_and_errors": {"resistance": "This method missed its lab check. On sharp joins of 27 pairs of elemental metals, the main method differed from the resistances measured in cold, mostly sputtered multilayers by a factor of 1.8 on average, with 16 too high, and several off by over threefold. A magnet counted by a quarter of the sum of its two spins' resistances. Without the 4 pairs that mix most in those samples the mean factor was 1.6. Where two pairs' measurements differ by over 75%, it ordered them rightly 83% of the time. Through a layer of h-BN it was many orders of magnitude under the one measurement, whose transferred sheet may not have been in clean contact. We found no usable measurement for a conducting liner, a residue or a compound's join. As a second code, SIESTA with TBtrans repeated 88 of our smaller junctions in PBEsol, on the same structures and by the same formula. Of those, 53 had a liner or residue, and 81 were drawn at random. It gave no result on 2 more. It hadn't finished 2 more. Our DFT code's whole resistance differed from SIESTA's by a median 1.9%, and by at most 17%.", "adhesion": "Works of adhesion missed our lab check, on 12 similar pairs, nearly all with Cu. Clean cells at 0 K differed from the measurements, most of which were made hot, by 99% of their size on average (10 too high).", "our_tests_of_these_stacks": "In 12 stacks, longer leads with refined k-points moved the resistance by under 4%, but by 9% through graphene. In eight, denser k-points moved the work by under 1%. The other samples show how much the arrangement matters.", "limits": "Each arrangement is one small periodic patch. A small repeat has no widely spaced misfit dislocations, and fixes the crystals' orientation and strain."}, "layers_in_r²SCAN": {"lower Ti": {"crystal": "hcp", "surface_cells": 13, "principal_strains_in_the_plane_percent": [1.1, 1.1], "strain_along_the_normal_percent": -0.8}, "upper Ru": {"crystal": "hcp", "surface_cells": 16, "principal_strains_in_the_plane_percent": [-1.1, -1.1], "strain_along_the_normal_percent": 0.6, "least_angle_between_its_closest_rows_and_those_of_the_crystal_below_deg": 14}, "atoms_added_to_the_lower_and_the_upper_lead's_perfect_face": [0, 0]}, "resistance": {"by_method": {"r²SCAN": {"specific_resistance_fOhm_m2": 2.27, "conductance_per_fOhm_m2": 0.3018, "perfect_crystal's_ballistic_conductance_per_fOhm_m2": {"lower Ti": 0.665, "upper Ru": 1.7}, "percent_of_channels_reflected": {"lower Ti": 54.6, "upper Ru": 82.2}, "percent_that_must_reflect_for_want_of_a_channel_at_the_same_wavevector_of_this_cell": {"lower Ti": 0.0, "upper Ru": 61.0}, "change_in_the_resistance_on_every_other_k_point_percent": 2.5}, "PBEsol": {"specific_resistance_fOhm_m2": 2.16, "conductance_per_fOhm_m2": 0.3128, "perfect_crystal's_ballistic_conductance_per_fOhm_m2": {"lower Ti": 0.679, "upper Ru": 1.69}, "percent_of_channels_reflected": {"lower Ti": 53.9, "upper Ru": 81.5}, "percent_that_must_reflect_for_want_of_a_channel_at_the_same_wavevector_of_this_cell": {"lower Ti": 0.0, "upper Ru": 60.0}, "change_in_the_resistance_on_every_other_k_point_percent": 3.3}, "LAK": {"specific_resistance_fOhm_m2": 2.38, "conductance_per_fOhm_m2": 0.2895, "perfect_crystal's_ballistic_conductance_per_fOhm_m2": {"lower Ti": 0.639, "upper Ru": 1.7}, "percent_of_channels_reflected": {"lower Ti": 54.7, "upper Ru": 83.0}, "percent_that_must_reflect_for_want_of_a_channel_at_the_same_wavevector_of_this_cell": {"lower Ti": 0.0, "upper Ru": 62.0}, "change_in_the_resistance_on_every_other_k_point_percent": 4.2}}, "range_across_methods_as_percent_of_their_mean": 9.4, "what_it_adds_to_a_via_of_10_by_10_nm_in_r²SCAN_ohm": 22.7, "specific_resistance_if_the_join_scattered_every_electron_at_random_from_r²SCAN's_leads_fOhm_m2": 1.05}, "adhesion": {"lower Ti | upper Ru": {"work_of_adhesion_J_m2": {"r²SCAN": 5.93, "PBEsol": 6.09, "RPBE": 5.13}, "work_functions_of_the_parted_faces_in_r²SCAN_eV": {"lower half": 4.0, "upper half": 5.01}}}, "other_samples": [{"r²SCAN_energy_over_the_given_form_J_m2": 0.012, "r²SCAN_specific_resistance_fOhm_m2": 2.29, "spin": "Unlike the given form's, its transmission has moments of up to 0.1 μB.", "doubts": ["Some of these results are doubtful; see the notes after them."], "notes_on_the_results": {"doubts": ["In r²SCAN: a crystal's potential in the slab strays from its bulk's by over 0.15 eV somewhere, so the slab may be too short."]}}, {"r²SCAN_energy_over_the_given_form_J_m2": 0.046, "r²SCAN_specific_resistance_fOhm_m2": 2.5, "doubts": ["Some of these results are doubtful; see the notes after them."], "notes_on_the_results": {"doubts": ["In r²SCAN: a crystal's potential in the slab strays from its bulk's by over 0.15 eV somewhere, so the slab may be too short."]}}], "with_copper_for_comparison": {"Ti(0001) | Cu(111)": {"specific_resistance_fOhm_m2": {"r²SCAN": 4.8, "PBEsol": 4.22, "LAK": 5.12}, "work_of_adhesion_J_m2": {"r²SCAN": 3.36, "PBEsol": 3.66, "RPBE": 2.77}}, "Cu(111) | Ru(0001)": {"specific_resistance_fOhm_m2": {"r²SCAN": 1.05, "PBEsol": 1.06, "LAK": 1.04}, "work_of_adhesion_J_m2": {"r²SCAN": 3.33, "PBEsol": 3.56, "RPBE": 2.57}}}, "bonds_and_charges_in_r²SCAN": {"lower Ti | upper Ru": {"pairs_of_the_two_materials": {"Ti-Ru": {"shortest_A": 2.37, "within_3.48_A": {"per_nm2": 119.0, "mean_A": 2.75}}}, "atoms_at_the_interface": {"lower Ti": {"Ti": {"atoms": 13, "mean_hirshfeld_moment_muB": 0.0}}, "upper Ru": {"Ru": {"atoms": 16, "mean_hirshfeld_moment_muB": 0.0}}}}, "the leads' deeper relaxed planes": {"lower Ti": {"Ti": {"atoms": 26, "mean_hirshfeld_moment_muB": 0.02}}, "upper Ru": {"Ru": {"atoms": 32, "mean_hirshfeld_moment_muB": 0.0}}}}, "notes": ["In r²SCAN, PBEsol and LAK: a crystal's potential in the slab strays from its bulk's by over 0.15 eV somewhere, so the slab may be too short.", "r²SCAN found moments of up to 1.5 μB in the stack and 1.5 μB in the lower half, counting the slab's far faces.", "PBEsol found moments of up to 0.9 μB in the stack and 0.9 μB in the lower half, counting the slab's far faces.", "RPBE found moments of up to 1.2 μB in the stack and 1.2 μB in the lower half, counting the slab's far faces."], "structure": {"about": "The relaxed slab. Its first 26 atoms and its next 32 are perfect crystal, which the lower and the upper lead continue.", "cell_A": [[10.7009, 0.0, 0.0], [-5.3505, 9.2672, 0.0], [0.0, 0.0, 34.0]], "atoms_A": [["Ti", 0.0, 0.0, 8.8], ["Ti", -0.823, 2.851, 8.8], ["Ti", -1.646, 5.703, 8.8], ["Ti", -2.469, 8.554, 8.8], ["Ti", 2.058, 2.139, 8.8], ["Ti", 1.235, 4.99, 8.8], ["Ti", 0.412, 7.842, 8.8], ["Ti", 4.939, 1.426, 8.8], ["Ti", 4.116, 4.277, 8.8], ["Ti", 3.293, 7.129, 8.8], ["Ti", 7.82, 0.713, 8.8], ["Ti", 6.997, 3.564, 8.8], ["Ti", 6.174, 6.416, 8.8], ["Ti", -4.116, 8.079, 6.5], ["Ti", 0.412, 1.663, 6.5], ["Ti", -0.412, 4.515, 6.5], ["Ti", -1.235, 7.366, 6.5], ["Ti", 3.293, 0.95, 6.5], ["Ti", 2.469, 3.802, 6.5], ["Ti", 1.646, 6.653, 6.5], ["Ti", 6.174, 0.238, 6.5], ["Ti", 5.35, 3.089, 6.5], ["Ti", 4.527, 5.941, 6.5], ["Ti", 3.704, 8.792, 6.5], ["Ti", 8.231, 2.376, 6.5], ["Ti", 7.408, 5.228, 6.5], ["Ru", -1.127, 5.783, 24.332], ["Ru", 6.899, 5.783, 24.332], ["Ru", 4.224, 5.783, 24.332], ["Ru", 1.548, 5.783, 24.332], ["Ru", 0.211, 8.099, 24.332], ["Ru", -2.465, 8.099, 24.332], ["Ru", 5.561, 8.099, 24.332], ["Ru", 2.886, 8.099, 24.332], ["Ru", 6.899, 1.149, 24.332], ["Ru", 4.224, 1.149, 24.332], ["Ru", 1.548, 1.149, 24.332], ["Ru", 9.574, 1.149, 24.332], ["Ru", 8.236, 3.466, 24.332], ["Ru", 5.561, 3.466, 24.332], ["Ru", 2.886, 3.466, 24.332], ["Ru", 0.211, 3.466, 24.332], ["Ru", -2.465, 5.01, 26.475], ["Ru", 5.561, 5.01, 26.475], ["Ru", 2.886, 5.01, 26.475], ["Ru", 0.211, 5.01, 26.475], ["Ru", -1.127, 7.327, 26.475], ["Ru", -3.802, 7.327, 26.475], ["Ru", 4.224, 7.327, 26.475], ["Ru", 1.548, 7.327, 26.475], ["Ru", 5.561, 0.377, 26.475], ["Ru", 2.886, 0.377, 26.475], ["Ru", 0.211, 0.377, 26.475], ["Ru", 8.236, 0.377, 26.475], ["Ru", 6.899, 2.694, 26.475], ["Ru", 4.224, 2.694, 26.475], ["Ru", 1.548, 2.694, 26.475], ["Ru", -1.127, 2.694, 26.475], ["Ti", 5.46, 4.78, 17.951], ["Ti", 0.699, 2.865, 15.634], ["Ti", -0.897, 7.366, 18.007], ["Ti", -2.005, 7.273, 15.619], ["Ti", 8.084, 0.402, 17.802], ["Ti", -1.131, 2.859, 17.989], ["Ti", 1.075, 6.182, 15.695], ["Ti", 0.212, 0.436, 17.482], ["Ti", 5.392, 2.667, 15.724], ["Ti", 4.385, 6.148, 15.742], ["Ti", -3.79, 7.175, 17.926], ["Ti", 8.405, 2.274, 15.622], ["Ti", 2.691, 5.037, 17.915], ["Ti", -0.094, 0.192, 13.93], ["Ti", -0.828, 2.904, 13.317], ["Ti", -1.623, 5.75, 13.295], ["Ti", -2.482, 8.701, 13.425], ["Ti", 2.16, 2.138, 13.354], ["Ti", 1.24, 4.827, 13.371], ["Ti", 0.373, 7.821, 13.443], ["Ti", 4.913, 1.347, 13.42], ["Ti", 4.27, 4.307, 13.472], ["Ti", 3.206, 7.092, 13.473], ["Ti", 7.663, 0.679, 13.525], ["Ti", 7.068, 3.617, 13.488], ["Ti", 6.278, 6.545, 13.547], ["Ti", -4.164, 8.158, 11.227], ["Ti", 0.424, 1.614, 11.213], ["Ti", -0.41, 4.504, 11.106], ["Ti", -1.273, 7.395, 11.139], ["Ti", 3.349, 0.944, 11.088], ["Ti", 2.508, 3.818, 11.142], ["Ti", 1.621, 6.643, 11.165], ["Ti", 6.167, 0.23, 11.156], ["Ti", 5.358, 3.062, 11.165], ["Ti", 4.543, 5.948, 11.181], ["Ti", 3.72, 8.832, 11.26], ["Ti", 8.192, 2.357, 11.143], ["Ti", 7.362, 5.227, 11.168], ["Ru", -2.451, 5.08, 17.785], ["Ru", -4.475, 8.079, 15.603], ["Ru", 6.769, 4.984, 15.55], ["Ru", 0.206, 4.987, 17.772], ["Ru", -1.205, 4.504, 15.448], ["Ru", 2.917, 8.404, 15.442], ["Ru", 4.324, 7.379, 17.847], ["Ru", 1.625, 7.414, 17.762], ["Ru", 5.513, 0.504, 17.917], ["Ru", 2.84, 0.135, 17.843], ["Ru", 0.19, 8.885, 15.555], ["Ru", 2.771, 1.146, 15.444], ["Ru", 6.892, 2.72, 17.828], ["Ru", 4.08, 2.611, 17.791], ["Ru", 1.574, 2.61, 17.893], ["Ru", 2.97, 4.031, 15.474], ["Ru", -1.138, 5.76, 20.027], ["Ru", 6.914, 5.763, 20.107], ["Ru", 4.23, 5.814, 20.072], ["Ru", 1.532, 5.818, 20.05], ["Ru", 0.249, 8.13, 20.055], ["Ru", -2.47, 8.102, 20.128], ["Ru", 5.556, 8.103, 20.081], ["Ru", 2.91, 8.084, 20.047], ["Ru", 6.891, 1.169, 20.05], ["Ru", 4.185, 1.134, 20.02], ["Ru", 1.533, 1.101, 19.996], ["Ru", 9.584, 1.122, 20.044], ["Ru", 8.21, 3.494, 20.023], ["Ru", 5.55, 3.44, 20.098], ["Ru", 2.904, 3.471, 20.085], ["Ru", 0.251, 3.469, 20.035], ["Ru", -2.454, 5.012, 22.234], ["Ru", 5.553, 5.005, 22.199], ["Ru", 2.878, 5.011, 22.18], ["Ru", 0.212, 5.011, 22.213], ["Ru", -1.11, 7.318, 22.186], ["Ru", -3.807, 7.317, 22.21], ["Ru", 4.229, 7.334, 22.233], ["Ru", 1.563, 7.329, 22.218], ["Ru", 5.552, 0.386, 22.22], ["Ru", 2.884, 0.375, 22.216], ["Ru", 0.217, 0.385, 22.202], ["Ru", 8.236, 0.38, 22.182], ["Ru", 6.913, 2.692, 22.218], ["Ru", 4.211, 2.683, 22.206], ["Ru", 1.54, 2.68, 22.193], ["Ru", -1.127, 2.697, 22.165]]}, "run_times": ["r²SCAN relaxation of a bulk crystal, in our DFT code, 2 runs (2 atoms): 5 to 7 s each on 8 vCPUs (AMD EPYC).", "r²SCAN relaxation of the bulk crystals on their common plane lattice, in our DFT code (2 atoms): 10 s on 16 vCPUs (AMD EPYC).", "search for the stack's forms with the learned potentials PET-MAD-XS and PET-MAD, 2 runs (145 atoms): 522 to 523 s each on 16 vCPUs (AMD EPYC).", "r²SCAN relaxation of the stack, in our DFT code, 10 runs (145 to 146 atoms): 265 to 4,010 s each on 32 vCPUs (AMD EPYC, Intel Xeon).", "r²SCAN single point of a strained bulk crystal, in our DFT code (2 atoms): 20 s on 16 vCPUs (AMD EPYC).", "r²SCAN single point, in our DFT code, 5 runs (145 atoms): 169 to 329 s each on one H100.", "r²SCAN single point, in our DFT code (145 atoms): 3,143 s on 60 vCPUs (AMD EPYC).", "r²SCAN relaxation of one of the parted halves, in our DFT code, 3 runs (65 to 80 atoms): 124 to 497 s each on 16 vCPUs (AMD EPYC, Intel Xeon).", "r²SCAN single point, in our DFT code, 3 runs (65 to 80 atoms): 1,735 to 6,265 s each on 16 vCPUs (Intel Xeon, Intel Xeon Platinum 8375C).", "PBEsol relaxation of a bulk crystal, in our DFT code (2 atoms): 9 s on 16 vCPUs (AMD EPYC).", "PBEsol relaxation of a bulk crystal, in our DFT code (2 atoms): 10 s on 8 vCPUs (AMD EPYC).", "PBEsol single point, in our DFT code, 2 runs (65 to 80 atoms): 905 to 1,615 s each on 16 vCPUs (Intel Xeon, Intel Xeon 6975P-C).", "RPBE relaxation of a bulk crystal, in our DFT code (2 atoms): 10 s on 16 vCPUs (AMD EPYC).", "RPBE relaxation of a bulk crystal, in our DFT code (2 atoms): 7 s on 8 vCPUs (AMD EPYC).", "RPBE single point, in our DFT code, 2 runs (65 to 80 atoms): 348 to 520 s each on 16 vCPUs (AMD EPYC, Intel Xeon).", "PBEsol single point, in our DFT code (145 atoms): 45 s on one H100.", "RPBE single point, in our DFT code (145 atoms): 35 s on one H100.", "r²SCAN transmission in our DFT code, 3 runs (306 atoms): 207 to 714 s each on one H100.", "PBEsol transmission in our DFT code (306 atoms): 179 s on one H100.", "LAK transmission in our DFT code (306 atoms): 274 s on one H100."]}